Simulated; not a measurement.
{"formula": "Sr2YCu2MnO7", "space_group": "Ima2", "property": "relaxed structure and formation energy", "method": {"name": "r²SCAN+U (U = 1.7 eV on Mn)", "program": "dft", "known_error": "On oxides and halides with a U in our tests, it missed measured formation enthalpies by 0.03 eV per atom and volumes by 1% on average. Its competing phases and elements may have used any of our builds. Put on one zero, their energies agreed within 0.13 meV per atom in nine of ten, but about one magnetic run in fifty ended in another state."}, "notes": ["A learned potential took the relaxation's first steps, and DFT finished it. No distortion of lower symmetry was looked for, except any that an order of spins or orbitals brings, so the crystal may be unstable against one.", "The hull is built from a list of measured and predicted phases of these elements, in the same method. Most of those were relaxed by a learned potential and then loosely by DFT, which in a few left the potential's cell as it was.", "The energies of the metals with a U, and of O₂, F₂ and Cl₂, each have a shift that is fitted to measured formation enthalpies.", "A label such as O1 counts that element's sites, in the structure's order.", "r²SCAN binds monovalent Cu in oxides too weakly against divalent Cu and the metal, by about 0.1 eV for each Cu atom in our test against measurement. So it makes Cu₂O unstable against CuO and Cu, though the real one is stable.", "r²SCAN+U can choose the wrong magnetic order, or give one to a crystal that really has none."], "caution": "Some of these results are doubtful; see the notes after them.", "structure": {"cell": {"a": 23.21, "b": 5.384, "c": 5.386}, "sites": [["Sr", "8c", 0.149, 0.0064, 0], ["Y", "4a", 0, 0, 0.0029], ["Cu", "8c", 0.0707, 0.5006, 0.0025], ["Mn", "4b", 0.25, 0.5666, 0.0451], ["O", "4b", 0.25, 0.5924, 0.3992], ["O", "8c", 0.0625, 0.2481, 0.7546], ["O", "8c", 0.0624, 0.7487, 0.7513], ["O", "8c", 0.1722, 0.0058, 0.4973]], "relaxed_in": "r²SCAN+U (U = 1.7 eV on Mn)", "before_relaxation": {"source": "a calculated one from the Materials Project", "space_group": "Ima2", "cell": {"a": 23.543, "b": 5.44, "c": 5.438}, "sites": [["Sr", "8c", 0.1494, 0.0075, 0], ["Y", "4a", 0, 0, 0.0029], ["Cu", "8c", 0.0704, 0.5007, 0.0027], ["Mn", "4b", 0.25, 0.5656, 0.0441], ["O", "4b", 0.25, 0.5899, 0.4022], ["O", "8c", 0.0623, 0.2427, 0.7602], ["O", "8c", 0.0624, 0.7428, 0.7454], ["O", "8c", 0.1724, 0.0095, 0.4954]]}}, "values": {"formation_energy_eV_per_atom": -2.376, "energy_above_hull_meV_per_atom": 63, "band_gap_eV": 0.46, "gap_is_direct": false, "least_direct_gap_eV": 0.78, "density_g_per_cm3": 5.51, "volume_Å3_per_atom": 12.94, "magnetic_order": "ferrimagnetic", "kind_of_order_is_decided_in_this_method": true, "net_moment_μB_per_formula_unit": 4.0, "dimensions_of_bonding": 3, "is_polar": true, "nearest_neighbours_Å": {"Mn–O": 1.86, "Cu–O": 1.91, "Y–O": 2.38, "Sr–O": 2.46}, "neighbours": {"Sr": "9 O at 2.46 to 2.81 Å", "Y": "8 O (4 at 2.38 and 4 at 2.40 Å) [YO₈ cube]", "Cu": "5 O (3 at 1.91, 1 at 1.92 and 1 at 2.36 Å) [CuO₅ square pyramid]", "Mn": "4 O (2 at 1.86, 1 at 1.91 and 1 at 2.00 Å) [MnO₄, with angles of 98, 99, 109 and 151°]", "O1": "2 Mn at 1.91 and 2.00 Å (117° apart) and 2 Sr at 2.46 Å", "O2 and O3": "2 Cu at 1.91 to 1.92 Å (168 to 169° apart), 2 Y at 2.38 to 2.40 Å and 2 Sr at 2.73 to 2.78 Å", "O4": "1 Mn at 1.86 Å, 1 Cu at 2.36 Å (Mn–O–Cu 164°) and 4 Sr at 2.68 to 2.81 Å"}, "shortest_distances_of_other_pairs_Å": {"Y–Cu": 3.15, "Sr–Cu": 3.22, "Cu–Cu": 3.28, "Mn–Mn": 3.34, "Sr–Mn": 3.34, "Sr–Y": 3.46, "Sr–Sr": 3.76, "Y–Y": 3.81}, "lowest_mixture_of_other_formulas": [{"formula": "Sr4CuMn2O9", "space_group": "P1", "share_of_atoms": 0.615, "formation_energy_eV_per_atom": -2.514, "structure_is_from": "the Materials Project"}, {"formula": "Y2O3", "space_group": "Ia-3", "share_of_atoms": 0.192, "formation_energy_eV_per_atom": -3.96, "structure_is_from": "the Materials Project"}, {"formula": "CuO", "space_group": "C2/c", "share_of_atoms": 0.154, "formation_energy_eV_per_atom": -0.845, "structure_is_from": "the Materials Project"}, {"formula": "Cu", "share_of_atoms": 0.038}], "energy_above_that_mixture_meV_per_atom": 63}, "notes_on_the_results": {"notes": ["Through its 9 O, Sr shares faces with 4 Sr, 1 Y and 4 Cu, edges with 2 Mn, and corners with 5 Sr, 4 Y and 2 Mn. Through its 8 O, Y shares faces with 2 Sr, edges with 4 Y and 8 Cu, and corners with 8 Sr. Through its 5 O, Cu shares faces with 4 Sr, edges with 4 Y, and corners with 4 Cu (Cu–O–Cu 168 to 169°) and 1 Mn. Through its 4 O, Mn shares edges with 4 Sr, and corners with 4 Sr, 2 Cu and 2 Mn (Mn–O–Mn 117°).", "The formation energy is relative to fcc Sr (ferromagnetic in r²SCAN, unlike the real metal; the moments lower that metal by about 8 meV per Sr atom), hcp Y (ferromagnetic in r²SCAN, unlike the real metal; the moments lower that metal by about 40 meV per Y atom), fcc Cu, Mn's fitted energy and O₂'s fitted energy.", "No other structure of this formula was found to lie lower.", "Occupations of the d shells' natural orbitals, out of 1 for each spin, with U = 1.7 eV on Mn: Mn, majority 1.00, 0.99 × 2, 0.97, 0.51 and minority 0.23, 0.14, 0.12 × 2, 0.06.", "The electrons with a U may settle in several states, and this is the lowest that a search found in this cell.", "The band gap is indirect, from a point near k = (0.24, 0, 0.49) to the zone-boundary point k = (0, 0.5, 0.5). Both edges of the gap belong to the majority spin. The least direct gap within one spin lies at the zone-boundary point k = (0, 0.5, 0.5). Here k is in the reciprocal axes of the conventional cell.", "The crystal has moments on Cu, which has no U, and in our tests on such compounds the gap in r²SCAN+U was typically a third of HSE06's."]}, "run_times": {"relaxation_and_ground_state": ["The learned potential PET-OMat, first guess at the structure, which DFT may not use (26 atoms): 9 s on 4 vCPUs (AMD EPYC).", "r²SCAN+U single point, 4 runs (26 atoms, spin-polarised): from 32 s (24 k-points, light settings) to 41 s (25 k-points) on 4 vCPUs (AMD EPYC), summing to 2.4 min.", "r²SCAN+U single point, 19 runs (spin-polarised): from 20 s (26 atoms, 72 k-points, light settings) to 76 s (26 atoms, 147 k-points) on 16 vCPUs, summing to 15 min.", "r²SCAN+U search for the lowest filling of the orbitals, 2 runs (26 atoms, 9 k-points, spin-polarised, light settings): 42 to 54 s each on 4 vCPUs (AMD EPYC).", "r²SCAN+U relaxation, 5 runs (26 atoms, spin-polarised): from 63 s (64 k-points, 6 steps) to 1.8 min (147 k-points, 5 steps) on 16 vCPUs (AMD EPYC), summing to 6.9 min.", "r²SCAN+U single point, 6 runs (26 atoms, 72 k-points, spin-polarised, light settings): 99 s to 6.8 min each on 16 vCPUs, summing to 22 min.", "r²SCAN+U single point with band energies, 5 runs (26 atoms, 147 k-points, spin-polarised): from 61 s (bands at 15 k-points) to 2.3 min (bands at 128 k-points) on 16 vCPUs (AMD EPYC), summing to 6.9 min.", "Together these used 14 vCPU-hours."]}}